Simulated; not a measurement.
{"material": "amorphous Sc₀.₇Zr₀.₃O₁.₆₅ on Si", "family": "amorphous insulators on silicon, germanium and other cubic channels", "design": {"channel": "Si", "host": "Sc", "guest": "Zr", "share": 0.3, "nitrogen": 0}, "what": "one cell of amorphous Sc₀.₇Zr₀.₃O₁.₆₅", "formula": "Sc28Zr12O66", "method": "Quenched from the melt with the learned potential PET-MAD, which also gave the vibrations, and relaxed with its cell in r²SCAN (our DFT code). The gap with vibrations is from one snapshot, so its difference from the gap at rest is noisy. A gap is at Γ. It passes over one filled level for every 20 anions, and up to as many empty ones that are spread over fewer than ten atoms. The optical permittivity is from r²SCAN in VASP.", "check_against_measurements": {"summary": "This method failed its check, against internal photoemission from one group on 12 channels and photoemission from seven groups on silicon. Between channels, a change in the insulator's conduction edge over the channel's valence edge was 0.68 eV off (root mean square), where 0.5 was allowed and predicting no change gives 0.70. A change of insulator was 0.69 eV off for electrons, against 0.64, and 0.87 for holes, against 0.92. Without silica, both were about twice as far off as predicting no change. Against internal photoemission, the conduction edges of insulators other than silica lay 0.5 eV too low on silicon, on average, and 0.5 eV too high on germanium. Barriers for holes were 0.7 eV too high on average, and Al₂O₃'s and HfO₂'s on silicon 0.9 to 2.3 eV too high. Nine of the alloy channels weren't compared, SiGe among them. The channel's gap, which the barrier for electrons subtracts, is unchecked, as are the density, the permittivity and the bonds.", "properties": {}}, "caveats": ["By our own rule, a cell is partly crystallised if its cations' strongest Bragg peak is over half a perfect crystal's. Glassy ones have 0.15 to 0.4 of it, and some lie between.", "The hybrid's gaps of these glasses can miss those of real films by about 2 eV either way. Silica's is 9.9 eV against a measured 8.9 (Afanas'ev and Stesmans, 2000)."], "quench_ps": 13.8, "partly_crystallised": false, "density_g_cm3": 4.173, "optical_permittivity_zz": 4.25, "gap_ev": {"r2scan": 4.28, "hse06": 5.391, "dielectric_dependent_pbe0": 6.016, "dielectric_dependent_pbe0_with_vibrations": 5.614}, "cations": {"Sc": {"anions_around": 6.036, "median_bond_angstrom": 2.116}, "Zr": {"anions_around": 6.167, "median_bond_angstrom": 2.103}}, "largest_force_left_ev_angstrom": 0.036, "structure_from_learned_potential": {"lattice_angstrom": [[11.14, 0.0, 0.0], [0.0, 11.14, 0.0], [0.0, 0.0, 11.14]], "sites_fractional": [["O", 0.2102, 0.5367, 0.4537], ["Sc", 0.0395, 0.1922, 0.3084], ["Sc", 0.2383, 0.5771, 0.2764], ["Zr", 0.1237, 0.7754, 0.691], ["Sc", 0.4733, 0.1116, 0.9962], ["Sc", 0.9358, 0.5084, 0.7585], ["O", 0.716, 0.7106, 0.1654], ["O", 0.5727, 0.8727, 0.6866], ["O", 0.4934, 0.7917, 0.2105], ["O", 0.3353, 0.1997, 0.9161], ["O", 0.9569, 0.1019, 0.472], ["O", 0.4307, 0.997, 0.8144], ["Zr", 0.0378, 0.2249, 0.8806], ["Zr", 0.7757, 0.1387, 0.0788], ["O", 0.8019, 0.9545, 0.0759], ["Zr", 0.4824, 0.8113, 0.8348], ["Sc", 0.8265, 0.0141, 0.3605], ["Sc", 0.838, 0.6707, 0.3082], ["Sc", 0.6237, 0.8511, 0.4952], ["Sc", 0.2813, 0.322, 0.0596], ["O", 0.8981, 0.8481, 0.3031], ["O", 0.4379, 0.191, 0.6455], ["O", 0.3217, 0.4409, 0.9214], ["O", 0.2435, 0.7633, 0.3023], ["O", 0.9546, 0.5366, 0.9548], ["Sc", 0.5911, 0.3952, 0.0195], ["Sc", 0.4144, 0.0098, 0.6217], ["O", 0.4509, 0.7765, 0.475], ["O", 0.1299, 0.6018, 0.1193], ["Zr", 0.8902, 0.0072, 0.6367], ["O", 0.6033, 0.0678, 0.1281], ["O", 0.6865, 0.6877, 0.4125], ["Zr", 0.0297, 0.543, 0.4826], ["O", 0.177, 0.2852, 0.7546], ["O", 0.3462, 0.4715, 0.6807], ["Sc", 0.1366, 0.0132, 0.509], ["O", 0.9018, 0.7595, 0.9814], ["Sc", 0.4677, 0.3944, 0.2644], ["Sc", 0.7248, 0.2705, 0.7762], ["O", 0.1205, 0.0679, 0.9603], ["O", 0.7287, 0.3136, 0.1178], ["O", 0.7779, 0.5511, 0.6907], ["O", 0.7833, 0.9283, 0.5194], ["Sc", 0.7969, 0.3801, 0.2799], ["Sc", 0.6706, 0.9967, 0.8062], ["O", 0.5482, 0.3539, 0.8326], ["O", 0.1656, 0.2013, 0.4631], ["O", 0.6925, 0.5156, 0.9251], ["O", 0.8964, 0.1295, 0.9481], ["Sc", 0.3098, 0.1567, 0.3576], ["O", 0.9982, 0.4123, 0.604], ["O", 0.8969, 0.3308, 0.8102], ["O", 0.0835, 0.8565, 0.8487], ["O", 0.8929, 0.1292, 0.2225], ["O", 0.6389, 0.4432, 0.351], ["O", 0.5399, 0.5105, 0.1409], ["O", 0.3417, 0.9848, 0.0272], ["Sc", 0.5627, 0.0924, 0.3053], ["O", 0.6617, 0.9347, 0.3118], ["Sc", 0.5679, 0.6375, 0.2677], ["Sc", 0.0174, 0.4603, 0.1144], ["O", 0.5456, 0.57, 0.5909], ["O", 0.6672, 0.3516, 0.621], ["O", 0.0152, 0.1238, 0.7099], ["Sc", 0.603, 0.2068, 0.5315], ["O", 0.6009, 0.8749, 0.9485], ["O", 0.0075, 0.6515, 0.6183], ["O", 0.3091, 0.0028, 0.4677], ["O", 0.3865, 0.0322, 0.2526], ["O", 0.2914, 0.4179, 0.2115], ["O", 0.1992, 0.1888, 0.2045], ["Sc", 0.077, 0.2589, 0.609], ["Zr", 0.3837, 0.6062, 0.5278], ["Sc", 0.3792, 0.8686, 0.3377], ["Zr", 0.2457, 0.9681, 0.8681], ["O", 0.3059, 0.7836, 0.8774], ["O", 0.0973, 0.328, 0.0154], ["O", 0.8567, 0.5131, 0.4185], ["O", 0.4868, 0.6329, 0.827], ["O", 0.124, 0.6194, 0.8149], ["O", 0.2852, 0.7018, 0.6503], ["O", 0.7241, 0.1197, 0.675], ["O", 0.9902, 0.3586, 0.2773], ["O", 0.6499, 0.146, 0.9111], ["Sc", 0.067, 0.6966, 0.9731], ["Sc", 0.9437, 0.9369, 0.9578], ["Sc", 0.7007, 0.5165, 0.5127], ["Zr", 0.6449, 0.8753, 0.1348], ["O", 0.4631, 0.2764, 0.1018], ["O", 0.0927, 0.8704, 0.0925], ["O", 0.7077, 0.177, 0.3804], ["O", 0.4658, 0.2431, 0.3774], ["O", 0.853, 0.527, 0.1768], ["O", 0.0279, 0.8899, 0.5824], ["Sc", 0.208, 0.0242, 0.1347], ["Sc", 0.6112, 0.5158, 0.7593], ["O", 0.5428, 0.0266, 0.4911], ["O", 0.8371, 0.9383, 0.7973], ["Sc", 0.8019, 0.6142, 0.0228], ["Zr", 0.3672, 0.3059, 0.7712], ["Zr", 0.3048, 0.584, 0.817], ["Zr", 0.0708, 0.8206, 0.2624], ["O", 0.4174, 0.5632, 0.3484], ["O", 0.2344, 0.9564, 0.6813], ["O", 0.1228, 0.9889, 0.3155], ["O", 0.027, 0.6523, 0.3312]]}, "structure_after_r2scan": {"lattice_angstrom": [[11.252, -0.081, -0.194], [-0.081, 11.09, -0.174], [-0.194, -0.174, 10.88]], "sites_fractional": [["O", 0.2192, 0.551, 0.4376], ["Sc", 0.0486, 0.204, 0.3165], ["Sc", 0.257, 0.5879, 0.2617], ["Zr", 0.1307, 0.7672, 0.6831], ["Sc", 0.4635, 0.1055, 0.9921], ["Sc", 0.9506, 0.5121, 0.7324], ["O", 0.7149, 0.7031, 0.1484], ["O", 0.5724, 0.8832, 0.6863], ["O", 0.5008, 0.7972, 0.2104], ["O", 0.3055, 0.184, 0.9068], ["O", 0.9514, 0.1136, 0.4953], ["O", 0.4278, 0.9957, 0.8229], ["Zr", 0.0486, 0.2198, 0.8827], ["Zr", 0.7696, 0.1457, 0.0783], ["O", 0.8064, 0.9648, 0.0741], ["Zr", 0.4785, 0.8067, 0.8285], ["Sc", 0.8273, 0.028, 0.3674], ["Sc", 0.8369, 0.6752, 0.2965], ["Sc", 0.6252, 0.8596, 0.4909], ["Sc", 0.2777, 0.3199, 0.0621], ["O", 0.8911, 0.8545, 0.2992], ["O", 0.4275, 0.1849, 0.6414], ["O", 0.3054, 0.4374, 0.924], ["O", 0.2425, 0.7767, 0.2987], ["O", 0.9598, 0.5285, 0.9448], ["Sc", 0.5803, 0.3754, 0.0121], ["Sc", 0.4153, 0.002, 0.6238], ["O", 0.4508, 0.783, 0.4822], ["O", 0.1435, 0.5941, 0.1079], ["Zr", 0.8967, 0.9967, 0.6484], ["O", 0.5978, 0.0627, 0.1239], ["O", 0.6873, 0.6969, 0.4072], ["Zr", 0.0383, 0.5277, 0.4479], ["O", 0.1606, 0.2993, 0.751], ["O", 0.3428, 0.4705, 0.6749], ["Sc", 0.1378, 0.0218, 0.5305], ["O", 0.9026, 0.7469, 0.9833], ["Sc", 0.4747, 0.3938, 0.2651], ["Sc", 0.7586, 0.2722, 0.7991], ["O", 0.1026, 0.0597, 0.9744], ["O", 0.706, 0.3062, 0.1371], ["O", 0.7839, 0.5599, 0.6923], ["O", 0.7866, 0.9295, 0.5208], ["Sc", 0.7945, 0.3785, 0.2869], ["Sc", 0.6717, 0.9996, 0.8106], ["O", 0.5082, 0.3569, 0.8365], ["O", 0.1625, 0.2086, 0.4793], ["O", 0.7137, 0.449, 0.9076], ["O", 0.8773, 0.178, 0.9397], ["Sc", 0.3132, 0.1644, 0.3803], ["O", 0.9881, 0.413, 0.5727], ["O", 0.9276, 0.3207, 0.7688], ["O", 0.0828, 0.8487, 0.8455], ["O", 0.8871, 0.1576, 0.2342], ["O", 0.6421, 0.45, 0.3495], ["O", 0.5369, 0.5046, 0.1273], ["O", 0.3316, 0.9847, 0.0345], ["Sc", 0.5602, 0.0993, 0.3039], ["O", 0.6666, 0.9456, 0.3115], ["Sc", 0.5717, 0.6371, 0.2544], ["Sc", 0.0207, 0.4629, 0.1161], ["O", 0.549, 0.5644, 0.5876], ["O", 0.669, 0.3474, 0.6473], ["O", 0.0432, 0.0975, 0.7195], ["Sc", 0.6068, 0.2049, 0.5474], ["O", 0.6019, 0.8719, 0.9454], ["O", 0.0209, 0.6418, 0.598], ["O", 0.3026, 0.0042, 0.4725], ["O", 0.3815, 0.0408, 0.2614], ["O", 0.2998, 0.4182, 0.2145], ["O", 0.2004, 0.193, 0.2185], ["Sc", 0.0408, 0.2554, 0.6134], ["Zr", 0.3876, 0.6087, 0.5269], ["Sc", 0.383, 0.875, 0.3404], ["Zr", 0.2382, 0.9705, 0.8721], ["O", 0.309, 0.781, 0.8839], ["O", 0.0953, 0.3227, 0.0294], ["O", 0.8532, 0.5268, 0.4083], ["O", 0.4939, 0.627, 0.834], ["O", 0.1276, 0.6148, 0.8064], ["O", 0.2988, 0.7039, 0.6562], ["O", 0.7351, 0.1179, 0.685], ["O", 0.0104, 0.3815, 0.2986], ["O", 0.6418, 0.1562, 0.9158], ["Sc", 0.0703, 0.6893, 0.9694], ["Sc", 0.9455, 0.9208, 0.9659], ["Sc", 0.7093, 0.5419, 0.5129], ["Zr", 0.6511, 0.875, 0.1331], ["O", 0.4545, 0.2664, 0.0993], ["O", 0.0882, 0.8643, 0.1], ["O", 0.7068, 0.1814, 0.3948], ["O", 0.4718, 0.2505, 0.3847], ["O", 0.8513, 0.5152, 0.1635], ["O", 0.0298, 0.8843, 0.5745], ["Sc", 0.2043, 0.0257, 0.1479], ["Sc", 0.6051, 0.4918, 0.7529], ["O", 0.5376, 0.0259, 0.486], ["O", 0.8374, 0.9366, 0.8083], ["Sc", 0.8037, 0.5913, 0.004], ["Zr", 0.3466, 0.3013, 0.7629], ["Zr", 0.3086, 0.5797, 0.8214], ["Zr", 0.0649, 0.8304, 0.2741], ["O", 0.4281, 0.572, 0.3421], ["O", 0.2392, 0.9438, 0.6824], ["O", 0.1071, 0.0045, 0.3253], ["O", 0.0215, 0.6553, 0.3124]]}, "run_times": ["r²SCAN and HSE06 on the channel's crystal in our DFT code (8 atoms): 26 s on 16 vCPUs (Intel Xeon).", "melt, quench and vibrations of the glass with PET-MAD, 6 runs (106 atoms): 1,448 to 1,593 s each on 4 vCPUs (AMD EPYC, Intel Xeon).", "r²SCAN relaxation of the glass in our DFT code, 6 runs (106 atoms): 140 to 406 s each on 16 vCPUs (AMD EPYC, Intel Xeon).", "levels of the glass in our DFT code, once with HSE06 and twice with dielectric-dependent PBE0, 6 runs (106 atoms): 230 to 471 s each on 16 vCPUs (AMD EPYC, Intel Xeon).", "melt and quench of the insulator on the channel with PET-MAD, 10 runs (218 atoms): 555 to 1,508 s each on 16 vCPUs (AMD EPYC, Intel Xeon).", "r²SCAN relaxation of the stack in our DFT code, 10 runs (218 atoms): 106 to 323 s each on 16 vCPUs (AMD EPYC, Intel Xeon)."]}